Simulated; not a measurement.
{"formula": "Fe5Co3", "space_group": "R-3m", "property": "optical response and colour of a metal", "method": {"name": "r²SCAN", "program": "dft", "known_error": "In our tests on 21 metals, its reflectance near 633 nm missed the measured one by 4 percentage points in the median, but by 19 to 28 in copper, TiN and AuAl₂, and in an earlier test by 38 in VN."}, "notes": ["The spectrum is that of independent particles, without local fields or spin–orbit coupling. The free electrons' damping isn't calculated, but taken as 0.1 eV. The transitions between bands are smeared by 0.1 eV, and their lifetimes, which would smooth peaks and dips, are left out.", "A reflectance is a flat surface's at normal incidence, and the colour is that of its mirror reflection in daylight. They and ε are means over polarisations. The film is free-standing and has that mean ε, and the sunlight is AM1.5G. The sphere is far smaller than the wavelength, and a value for a range is a mean over photon energy. The dip is the lowest clear local minimum from 390 to 750 nm, and its place is only rough.", "These are the figures of the magnetic order that is given, and can change much with that order. The plasma energy and colour can be far off if the moments are false.", "The lowest plasmon is taken as the first energy at which ε₁ rises through zero with an ε₂ under 2, or under 5 if that zero is sharp. The strongest peak of energy loss can lie far higher.", "The remaining notes are on the crystal's structure and ground state.", "r²SCAN puts the magnetic metals Cr, Fe and Co too low in energy beside many of their compounds, so one that has been made can seem unstable, most of all where that element is among its competing phases.", "r²SCAN can give a metal moments that are too large, or that the real one lacks, and can choose the wrong order."], "values": {"unscreened_plasma_energy_of_free_electrons_eV": 6.19, "least_unscreened_plasma_energy_over_polarisations_eV": 6.12, "polarisation_of_plasmon_and_onset": "none, as they are those of the mean ε", "lowest_plasmon_eV": 6.97, "interband_onset_eV": null, "reflectance_percent": {"450 nm": 52, "550 nm": 54, "633 nm": 55, "650 nm": 55}, "permittivity_at_633_nm": {"ε1": -0.71, "ε2": 21}, "dip_in_reflectance": {"wavelength_nm": 420, "reflectance_percent": 51}, "interband_ε2": {"0.5 eV": 15, "0.75 eV": 31, "1 eV": 36, "1.25 eV": 23, "1.5 eV": 20, "2 eV": 20, "3 eV": 17, "5 eV": 5.1}, "plasmonic_quality_−ε1/ε2_at_633_nm": 0.03, "colour_CIELAB": {"L*": 78, "a*": 0, "b*": 2, "C*": 2}, "sunlight_absorbed_by_an_opaque_piece_percent": 38, "daylight_through_a_10_nm_film_percent": 22, "width_of_hyperbolic_range_eV": 0.0, "absorption_of_a_small_sphere_in_water_um2_per_um3": {"400 to 700 nm": 14, "700 to 1350 nm": 5.6}, "mean_interband_ε2_from_800_to_2500_nm": 27}, "structure": {"cell": {"a": 4.008, "c": 19.665}, "sites": [["Fe", "3a", 0, 0, 0], ["Fe", "6c", 0, 0, 0.1252], ["Fe", "6c", 0, 0, 0.3753], ["Co", "3b", 0, 0, 0.5], ["Co", "6c", 0, 0, 0.2495]], "relaxed_in": "r²SCAN", "starting_structure": "a calculated one from the Alexandria database"}, "ground_state": {"method": "r²SCAN", "program": "dft", "energy_above_hull_meV_per_atom": 2, "magnetic_order": "ferromagnetic"}, "notes_on_the_results": {"notes": ["The free electrons' plasma energy is 6.19 eV (6.1 across c and 6.3 along c). The mean ε₁ first rises through zero at 2.16 eV, but with an ε₂ of 20 that is too damped to count as a plasmon. The lowest zero that is sharp, or has little loss, is the plasmon at 6.97 eV. By axis, the lowest plasmons are: 6.97 eV (a zero at 2.06 eV is too damped) across c and 6.96 eV (a zero at 2.77 eV is too damped) along c.", "Up to 8 eV, the mean ε₂ of the transitions between bands has local peaks of 42 at 0.9 eV and 7.1 at 7.6 eV. It is already over 1 at 0.3 eV, the lowest energy that is looked at, so no onset is given. A clear window, in which it stays under 1 just above the plasmon, is looked for only where the plasmon lies under 5 eV.", "The absorption of a small sphere of it in water has no strong, clear peak between 0.5 and 5 eV, but rises to 93 μm² per μm³ by 5 eV. The sphere's plasmon needs ε₁ near −3.5 and a small ε₂.", "From 2.78 eV to 2.97 eV, ε₁ is negative for one polarisation and positive for another, and that is the widest of several such stretches. But to count as hyperbolic it has to be larger in size than ε₂ in both, and no such range is 0.05 eV wide. Within that stretch it comes nearest at 2.80 eV, where ε is −0.10 + 18i across c and 0.11 + 17i along c."]}, "run_times": {"this_property": ["r²SCAN single point with independent-particle optics (8 atoms, 864 k-points, 148 bands, k·p interpolation between the k-points, spin-polarised): 6.2 min on 4 vCPUs (AMD EPYC)."]}}